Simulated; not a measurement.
{"material": "amorphous SiO₂/largely crystalline HfO₂ with an oxide layer of 75% Zr and 25% Ge", "family": "dipole layers between amorphous silica and largely crystalline hafnia", "design": {"dopant": "Zr", "codopant": "Ge", "share": 25}, "added_cations_1e14_per_cm2": {"Ge": 1.81, "Zr": 5.44}, "method": "Learned potentials made this structure. NEP89 quenched the two films, and PET-MAD relaxed them, and then, with every mass set to 25 u, melted the middle of the stack at 5000 K, held it at 3200 K for 4.5 ps, cooled it to 1400 K in 9 ps and then to 100 K, and relaxed it. r²SCAN at 500 eV (PAW, Γ point, dipole correction) then relaxed it for up to 12 steps, towards 0.12 eV/Å. Atoms tagged 0 stayed where the potentials put them, and those tagged 2 moved as one body. The undoped stacks' and crystalline oxides' values were calculated beforehand in the DFT code, with the same PAW files. A threshold shift is the vacuum step of a blank, which is the same stack with a layer of HfO₂, less this stack's.", "check_against_measurements": "This method missed its check: for six elements, differences between mean shifts were 0.32 V off, where 0.25 was allowed and predicting no change gives 0.44. That supports a large change's direction, and not its size. The other quantities are unchecked. No measured shift was compared for Ge. No measured shift was compared for Zr.", "limits": "There is no silicon channel, gate metal or fixed charge, and the layer was put at the interface by hand. The potentials have no explicit long-range electrostatics. PET-MAD's energies favour large dipoles more than r²SCAN's do, so it probably exaggerates differences between layers. The slab's free faces can set its gap. The melt's height is fixed by an assumed volume for each oxide, which the added thickness mostly repeats.", "note": "This is one small glass. Its step scatters from glass to glass by 0.6 to 1.2 V, depending on the layer, so only the mean of many is a prediction. A state's shares are as the DFT code divides it among the atoms, and another division would give other shares.", "zero_of_the_shifts": "The blank only adds HfO₂ to HfO₂, which should shift nothing, yet its vacuum step lies 0.26 ± 0.05 V from that of the stack with no layer, for an unknown cause. So the zero of these shifts is unsure by about that much, and those from the blank were mostly more negative than the measured ones. This layer's mean shift is negative from the blank and positive from the stack with no layer, so the calculation doesn't show which way it moves a threshold.", "threshold_shift_of_all_cells_V": {"mean": -0.097, "standard_error": 0.07, "cells": 127, "mean_from_the_stack_with_no_layer": 0.168}, "r2SCAN": {"vacuum_step_hafnia_less_silica_eV": -0.421, "slab_gap_eV": 3.743, "highest_filled_state_shares": {"O": 0.96, "Si": 0.0, "Hf": 0.04, "Zr": 0.0, "Ge": 0.0}, "lowest_empty_state_shares": {"O": 0.46, "Si": 0.02, "Hf": 0.05, "Zr": 0.33, "Ge": 0.14}, "threshold_shift_V": -0.346, "largest_force_left_eV_per_angstrom": 0.257, "dopants": {"Ge": {"effective_coordination_number": 3.98, "oxygen_bond_angstrom": 1.754, "share_of_its_oxygens_on_Si": 0.29, "share_of_its_oxygens_on_Hf": 0.43}, "Zr": {"effective_coordination_number": 5.0, "oxygen_bond_angstrom": 2.068, "share_of_its_oxygens_on_Si": 0.19, "share_of_its_oxygens_on_Hf": 0.69}}, "Si_O_Si_bridges": 44, "oxygens_on_one_Si": 8, "O_O_bonds": 0}, "structure_from_the_learned_potentials": {"cell_angstrom": [10.5, 10.5, 29.0], "elements": "O Si Si O O Si Si O O Si O O O O O O Si Si O O O O O Si O O O O O Si O O Si Si Si O O O O O Si O Si O O Si O Si O O O O O O Si Si Si O Si O Si O O O O O Si Si Si O O O O O Hf O O O O O Hf O Hf O Hf O O O O Hf O O O O O Hf O Hf Hf O Hf O O Hf Hf O O O O Hf O O Hf O O Hf Hf O Hf Hf O Hf Hf O O O Hf O O O O Hf O Hf O O Hf Hf O O O O O O Zr O Zr O O Zr O O O O O O O Zr Ge O O Ge O O O Zr O Zr", "tags": "100010010110110111110011000011111010011100101100100110011100101100100111222212212121221211222221122221211212112212211212111111212112211222111111111111111111111111111111", "positions_angstrom": [[1.038, 3.828, 10.68], [0.858, 0.258, 6.51], [0.683, 7.931, 6.162], [0.767, 7.976, 7.792], [8.854, 3.31, 13.924], [5.648, 7.048, 6.416], [1.409, 3.101, 6.575], [9.826, 6.592, 14.17], [6.904, 7.275, 5.364], [3.364, 1.305, 11.712], [2.424, 1.766, 10.477], [8.52, 2.298, 8.037], [6.86, 2.486, 12.739], [6.624, 10.442, 11.999], [2.857, 6.079, 7.882], [2.976, 10.256, 11.978], [0.952, 5.335, 11.235], [6.364, 1.47, 11.548], [8.38, 8.644, 11.394], [2.129, 8.874, 9.896], [10.346, 3.455, 6.316], [1.143, 9.414, 5.628], [3.34, 1.859, 13.22], [9.761, 9.542, 11.358], [4.306, 6.373, 5.76], [8.108, 4.556, 6.816], [7.948, 8.412, 7.449], [8.141, 2.042, 5.564], [9.446, 0.449, 12.104], [7.918, 2.805, 9.419], [9.94, 5.874, 11.268], [1.81, 6.215, 10.205], [4.52, 7.085, 11.904], [8.178, 8.204, 5.828], [6.846, 9.097, 11.08], [1.36, 10.481, 8.033], [1.685, 6.778, 5.634], [4.839, 1.636, 11.132], [6.529, 9.361, 9.497], [0.616, 8.876, 12.028], [8.206, 0.493, 6.118], [6.148, 6.028, 7.564], [7.46, 3.966, 13.26], [6.993, 0.261, 7.212], [7.09, 1.045, 17.432], [2.167, 8.935, 11.511], [1.627, 2.932, 8.162], [8.802, 3.104, 6.641], [10.1, 9.59, 9.758], [5.395, 8.51, 7.146], [6.852, 3.969, 9.067], [9.013, 3.6, 10.299], [4.373, 6.339, 10.427], [9.749, 0.4, 6.632], [2.838, 5.842, 6.288], [2.112, 3.13, 9.686], [8.634, 5.14, 10.694], [5.798, 8.044, 11.66], [6.639, 9.308, 7.881], [1.596, 1.596, 5.942], [9.657, 3.411, 15.391], [2.412, 4.269, 6.002], [3.078, 7.784, 12.158], [7.256, 1.614, 10.222], [9.667, 7.594, 5.638], [8.064, 9.692, 5.123], [3.184, 5.75, 9.464], [0.899, 9.18, 8.883], [7.376, 5.182, 8.133], [8.222, 5.961, 9.323], [7.613, 4.952, 11.963], [3.384, 4.138, 9.584], [4.572, 6.514, 22.066], [4.242, 8.263, 23.877], [3.094, 10.013, 23.451], [7.051, 4.764, 23.83], [0.188, 10.154, 18.314], [9.496, 8.266, 23.874], [7.094, 10.017, 21.871], [9.163, 2.844, 18.477], [0.43, 1.264, 22.344], [9.209, 4.482, 16.457], [5.687, 4.763, 22.352], [8.432, 4.716, 19.937], [3.097, 3.013, 23.448], [1.799, 4.769, 23.827], [4.448, 4.973, 16.212], [7.1, 6.508, 21.869], [6.11, 3.239, 18.352], [7.109, 9.914, 19.74], [4.57, 3.014, 22.058], [4.568, 10.016, 22.066], [9.821, 6.517, 22.061], [1.798, 1.264, 23.817], [9.495, 4.769, 23.877], [1.852, 10.078, 19.659], [2.288, 9.472, 15.05], [8.35, 6.514, 23.454], [5.685, 1.266, 22.356], [9.493, 1.259, 23.872], [8.348, 3.015, 23.459], [2.369, 2.2, 15.781], [1.844, 3.018, 21.864], [2.066, 2.998, 19.649], [2.528, 4.04, 16.396], [7.1, 3.014, 21.873], [3.62, 3.162, 17.95], [9.82, 3.018, 22.069], [0.891, 1.366, 20.223], [9.115, 0.949, 17.831], [9.814, 10.014, 22.056], [7.054, 8.263, 23.823], [9.858, 4.832, 18.421], [1.844, 10.011, 21.864], [1.849, 6.513, 21.864], [7.521, 2.879, 19.785], [4.765, 4.824, 18.59], [4.239, 1.268, 23.876], [4.499, 8.079, 18.562], [3.097, 6.513, 23.452], [3.178, 8.212, 20.07], [5.015, 1.48, 18.184], [2.039, 6.47, 19.781], [5.905, 6.51, 18.244], [0.667, 4.712, 20.186], [0.642, 8.289, 20.181], [0.435, 4.768, 22.35], [7.027, 0.162, 14.736], [1.801, 8.266, 23.821], [6.752, 4.765, 14.434], [8.684, 6.524, 18.22], [8.348, 10.013, 23.453], [7.051, 1.268, 23.832], [9.823, 8.204, 18.56], [5.872, 8.193, 20.212], [4.241, 4.759, 23.871], [0.434, 8.267, 22.346], [5.683, 8.265, 22.352], [0.697, 6.594, 18.269], [5.953, 1.277, 20.131], [5.915, 4.863, 20.273], [2.696, 9.146, 17.841], [8.41, 8.321, 20.04], [1.198, 3.805, 17.875], [8.689, 0.748, 13.972], [3.3, 6.427, 18.09], [3.238, 0.745, 14.917], [9.588, 1.79, 15.753], [10.402, 8.107, 16.413], [1.979, 8.083, 16.369], [7.464, 7.76, 15.446], [9.451, 9.513, 14.407], [5.506, 9.855, 18.337], [3.239, 1.09, 19.281], [1.539, 5.431, 12.742], [4.821, 6.408, 13.362], [8.47, 0.919, 19.79], [6.482, 9.676, 16.375], [0.791, 5.663, 14.28], [8.188, 9.409, 17.724], [2.001, 6.105, 15.482], [9.182, 7.945, 15.129], [4.734, 0.671, 16.229], [0.669, 3.981, 14.923], [3.238, 4.706, 19.974], [7.319, 6.491, 19.768], [4.984, 8.11, 16.245], [5.598, 6.276, 15.191]]}, "structure_after_r2SCAN": {"cell_angstrom": [10.5, 10.5, 29.0], "elements": "O Si Si O O Si Si O O Si O O O O O O Si Si O O O O O Si O O O O O Si O O Si Si Si O O O O O Si O Si O O Si O Si O O O O O O Si Si Si O Si O Si O O O O O Si Si Si O O O O O Hf O O O O O Hf O Hf O Hf O O O O Hf O O O O O Hf O Hf Hf O Hf O O Hf Hf O O O O Hf O O Hf O O Hf Hf O Hf Hf O Hf Hf O O O Hf O O O O Hf O Hf O O Hf Hf O O O O O O Zr O Zr O O Zr O O O O O O O Zr Ge O O Ge O O O Zr O Zr", "tags": "100010010110110111110011000011111010011100101100100110011100101100100111222212212121221211222221122221211212112212211212111111212112211222111111111111111111111111111111", "positions_angstrom": [[0.902, 3.833, 10.547], [0.858, 0.258, 6.51], [0.683, 7.931, 6.162], [0.767, 7.976, 7.792], [8.445, 2.959, 13.614], [5.648, 7.048, 6.416], [1.409, 3.101, 6.575], [9.442, 6.182, 13.927], [6.904, 7.275, 5.364], [3.17, 1.166, 11.715], [2.31, 1.754, 10.487], [8.52, 2.298, 8.037], [6.315, 2.57, 12.376], [6.812, 10.452, 11.909], [2.857, 6.079, 7.882], [2.48, 10.246, 12.198], [0.859, 5.318, 11.152], [6.134, 1.343, 11.354], [8.305, 8.454, 11.285], [2.111, 8.935, 9.933], [10.346, 3.455, 6.316], [1.143, 9.414, 5.628], [3.294, 1.801, 13.164], [9.694, 9.329, 11.27], [4.306, 6.373, 5.76], [8.108, 4.556, 6.816], [7.948, 8.412, 7.449], [8.141, 2.042, 5.564], [9.481, 0.263, 11.964], [7.838, 2.746, 9.405], [9.84, 5.801, 11.24], [1.758, 6.223, 10.174], [4.48, 7.048, 11.859], [8.178, 8.204, 5.828], [6.818, 9.027, 11.046], [1.36, 10.481, 8.033], [1.685, 6.778, 5.634], [4.62, 0.962, 11.015], [6.478, 9.323, 9.484], [0.464, 8.519, 11.927], [8.206, 0.493, 6.118], [6.148, 6.028, 7.564], [7.124, 3.83, 13.072], [6.993, 0.261, 7.212], [6.731, 0.721, 17.103], [2.011, 8.811, 11.547], [1.627, 2.932, 8.162], [8.802, 3.104, 6.641], [10.041, 9.476, 9.684], [5.395, 8.51, 7.146], [6.852, 3.969, 9.067], [8.866, 3.473, 10.414], [4.351, 6.384, 10.346], [9.749, 0.4, 6.632], [2.838, 5.842, 6.288], [2.059, 3.12, 9.69], [8.525, 5.06, 10.705], [5.702, 8.103, 11.698], [6.639, 9.308, 7.881], [1.596, 1.596, 5.942], [9.337, 3.043, 15.02], [2.412, 4.269, 6.002], [3.068, 7.783, 12.132], [6.969, 1.563, 10.002], [9.667, 7.594, 5.638], [8.064, 9.692, 5.123], [3.145, 5.746, 9.46], [0.899, 9.18, 8.883], [7.376, 5.182, 8.133], [8.238, 5.914, 9.313], [7.433, 4.954, 11.91], [3.333, 4.135, 9.651], [4.191, 6.17, 21.671], [3.861, 7.92, 23.482], [2.713, 9.67, 23.056], [6.67, 4.42, 23.436], [-0.171, 9.8, 17.942], [9.114, 7.923, 23.479], [6.713, 9.674, 21.476], [8.779, 2.518, 18.083], [0.049, 0.92, 21.95], [8.977, 4.159, 16.07], [5.306, 4.42, 21.957], [8.058, 4.372, 19.559], [2.716, 2.67, 23.054], [1.418, 4.426, 23.432], [4.053, 4.587, 15.91], [6.719, 6.164, 21.474], [5.732, 2.902, 17.984], [6.768, 9.575, 19.377], [4.189, 2.67, 21.663], [4.187, 9.673, 21.671], [9.44, 6.174, 21.666], [1.416, 0.92, 23.422], [9.114, 4.426, 23.482], [1.488, 9.737, 19.287], [1.972, 8.987, 14.766], [7.969, 6.171, 23.059], [5.304, 0.922, 21.961], [9.112, 0.916, 23.478], [7.967, 2.671, 23.064], [1.86, 1.661, 15.49], [1.463, 2.674, 21.47], [1.708, 2.626, 19.273], [2.164, 3.543, 16.01], [6.719, 2.671, 21.478], [3.251, 2.763, 17.568], [9.439, 2.674, 21.674], [0.501, 1.033, 19.815], [8.768, 0.609, 17.488], [9.433, 9.67, 21.661], [6.672, 7.92, 23.428], [9.51, 4.485, 18.064], [1.463, 9.668, 21.469], [1.468, 6.17, 21.469], [7.153, 2.535, 19.4], [4.377, 4.47, 18.174], [3.858, 0.925, 23.482], [4.144, 7.765, 18.227], [2.716, 6.169, 23.057], [2.83, 7.87, 19.737], [4.655, 1.135, 17.838], [1.683, 6.134, 19.409], [5.563, 6.135, 17.749], [0.296, 4.378, 19.79], [0.282, 7.952, 19.801], [0.054, 4.424, 21.955], [6.706, -0.113, 14.475], [1.42, 7.922, 23.426], [6.491, 4.524, 14.339], [8.331, 6.174, 17.842], [7.967, 9.67, 23.058], [6.67, 0.925, 23.437], [9.449, 7.868, 18.208], [5.522, 7.82, 19.81], [3.86, 4.416, 23.477], [0.053, 7.924, 21.951], [5.302, 7.922, 21.958], [0.352, 6.282, 17.895], [5.6, 0.94, 19.757], [5.521, 4.569, 19.862], [2.357, 8.842, 17.528], [8.042, 7.964, 19.678], [0.847, 3.436, 17.491], [8.396, 0.392, 13.692], [2.937, 6.166, 17.72], [2.861, 0.308, 14.602], [9.259, 1.438, 15.419], [10.044, 7.784, 16.077], [1.634, 7.651, 16.143], [7.114, 7.455, 15.191], [9.068, 9.105, 14.022], [5.156, 9.53, 18.004], [2.882, 0.759, 18.963], [1.435, 5.364, 12.656], [4.73, 6.219, 13.21], [8.12, 0.587, 19.43], [6.125, 9.37, 16.052], [0.44, 5.317, 14.074], [7.834, 9.094, 17.389], [1.581, 5.644, 15.349], [8.82, 7.579, 14.831], [4.351, 0.295, 15.906], [0.336, 3.55, 14.447], [2.857, 4.365, 19.55], [6.94, 6.13, 19.366], [4.607, 7.829, 15.955], [5.307, 5.989, 15.133]]}, "run_times": ["melt and quench of 2 cells with the learned potential PET-MAD, 64 runs (168 atoms): 2,061 to 4,903 s each on 4 vCPUs (AMD EPYC, Intel Xeon).", "r²SCAN relaxation, 128 runs (168 atoms): 101 to 600 s each on 16 vCPUs (AMD EPYC, Intel Xeon).", "HSE06 single point, 4 runs (168 atoms): 434 to 776 s each on 16 vCPUs (AMD EPYC, Intel Xeon)."]}